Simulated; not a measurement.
{"formula": "Ba2Zn2O2TeSe", "space_group": "P3m1", "property": "electronic permittivity and Born charges", "method": {"name": "HSE06 perturbation theory, with the ions held, on the structure from r²SCAN", "program": "dft", "known_error": "In our tests of HSE06 on 19 crystals without moments, the electronic permittivity was typically 2% from the measured one, and at worst 35% too low."}, "notes": ["The indices and the reflectance, at normal incidence, hold well below the gap and above the vibrations, and the polarisability is by Clausius and Mossotti's relation. A single permittivity is a mean over directions, and the single index and the reflectance follow from the mean electronic permittivity. The principal indices are listed lowest first, and the birefringence is their spread.", "Tensors have x along a and y in the plane of a and b, and a Born tensor is that of the atom at its site's listed position, with a row for each direction of the field. An element's sites are numbered in the structure's order.", "The structure's stability wasn't tested in HSE06.", "The values leave out spin–orbit coupling.", "The remaining notes are on the crystal's structure and ground state.", "The gap of an oxide of Zn, Cd, In or tetravalent Sn in r²SCAN is often half the real one.", "With spin–orbit coupling a gap in r²SCAN is usually too narrow, so it needn't be nearer the real one than the gap without."], "caution": "Some of these results are doubtful; see the notes after them.", "values": {"electronic_permittivity": 4.98, "refractive_index": 2.23, "principal_refractive_indices": [2.058, 2.314, 2.314], "birefringence": 0.255, "reflectance_below_the_gap": 0.145, "electronic_polarisability_Å3_per_formula_unit": 26.6, "electronic_permittivity_tensor": [[5.35, 0, 0], [0, 5.35, 0], [0, 0, 4.24]], "born_charges_e": [{"site": "Ba1", "mean": 2.7, "tensor": [[2.69, 0, 0], [0, 2.69, 0], [0, 0, 2.72]]}, {"site": "Ba2", "mean": 2.68, "tensor": [[2.67, 0, 0], [0, 2.67, 0], [0, 0, 2.71]]}, {"site": "Zn1", "mean": 2.16, "tensor": [[2.38, 0, 0], [0, 2.38, 0], [0, 0, 1.71]]}, {"site": "Zn2", "mean": 2.01, "tensor": [[2.22, 0, 0], [0, 2.22, 0], [0, 0, 1.58]]}, {"site": "O1", "mean": -2.59, "tensor": [[-2.49, 0, 0], [0, -2.49, 0], [0, 0, -2.78]]}, {"site": "O2", "mean": -2.6, "tensor": [[-2.5, 0, 0], [0, -2.5, 0], [0, 0, -2.81]]}, {"site": "Te", "mean": -2.08, "tensor": [[-2.38, 0, 0], [0, -2.38, 0], [0, 0, -1.47]]}, {"site": "Se", "mean": -2.28, "tensor": [[-2.59, 0, 0], [0, -2.59, 0], [0, 0, -1.65]]}]}, "structure": {"cell": {"a": 4.248, "c": 12.517}, "sites": [["Ba", "1a", 0, 0, 0], ["Ba", "1b", "1/3", "2/3", 0.4819], ["Zn", "1c", "2/3", "1/3", 0.2711], ["Zn", "1c", "2/3", "1/3", 0.7892], ["O", "1c", "2/3", "1/3", 0.4217], ["O", "1c", "2/3", "1/3", 0.9403], ["Te", "1a", 0, 0, 0.7044], ["Se", "1b", "1/3", "2/3", 0.2038]], "relaxed_in": "r²SCAN", "starting_structure": "a calculated one from the Open Quantum Materials Database"}, "ground_state": {"method": "r²SCAN", "program": "dft", "energy_above_hull_meV_per_atom": 43, "magnetic_order": "none"}, "notes_on_the_results": {"notes": ["Those differ slightly, which adds to the error of any difference between the runs, and can by itself fail a check.", "The field's k-mesh was a little too coarse. So HSE06's response is corrected by two thirds of the change that r²SCAN shows from that mesh to a converged one, since HSE06's electronic permittivity changed by about that share in our tests. Uncorrected, the mean electronic permittivity is 4.89.", "Where the gap without exact exchange is narrow or closed, as it is here, HSE06's electronic permittivity can be far off."]}, "run_times": {"this_property": ["HSE06 single point (8 atoms, 50 k-points): 19 s on 16 vCPUs (AMD EPYC).", "HSE06 DFPT permittivity and Born charges with their ground state (8 atoms, 50 k-points): 6.4 min on 16 vCPUs (AMD EPYC).", "r²SCAN DFPT permittivity and Born charges with their ground state (8 atoms, 50 k-points): 78 s on 4 vCPUs (AMD EPYC).", "r²SCAN DFPT permittivity and Born charges with their ground state (8 atoms, 144 k-points, further k-points of its own for the field's response): 22 s on 16 vCPUs (AMD EPYC).", "Together these used 2.0 vCPU-hours."]}}